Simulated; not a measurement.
{"formula": "Sr2Zn2As3", "space_group": "C2/m", "property": "doping limits", "method": {"name": "r²SCAN supercells of the charged native defects, at one k-point, corrected for their size, and set against HSE06's band edges", "program": "VASP 6.6.1, with our DFT code for the band edges and the permittivity, and pydefect 0.10.1 for the correction", "known_error": "Where two crystals' limits differed by 0.75 eV or more, the one with the lower value had reached the higher measured carrier density in 26 of 26 p-type pairs, mostly against three oxides, and 36 of 47 n-type ones, and in wide gaps the limits can be too hopeful by 0.7 eV or more."}, "notes": ["A limit is the Fermi level at which the first of these native defects costs nothing, and says nothing of whether a dopant dissolves or is shallow."], "caution": "The crystal's structure or ground state is in some doubt; see the notes after the results.", "structure": {"cell": {"a": 16.28, "b": 4.28, "c": 11.967, "beta": 126.31}, "sites": [["Sr", "4i", 0.1069, 0, 0.4505], ["Sr", "4i", 0.2337, 0, 0.8369], ["Zn", "4i", 0.0879, 0, 0.1493], ["Zn", "4i", 0.4618, 0, 0.187], ["As", "4i", 0.109, 0, 0.9563], ["As", "4i", 0.3498, 0, 0.7059], ["As", "4i", 0.4252, 0, 0.3751]], "relaxed_in": "r²SCAN", "starting_structure": "a measured one from the Crystallography Open Database"}, "values": {"host_band_gap_eV": 0.65, "p_type_limit_above_valence_band_eV": -0.65, "n_type_limit_below_conduction_band_eV": 0.08, "growth_for_these_limits": "the best for each doping"}, "ground_state": {"method": "r²SCAN", "program": "our DFT code", "energy_above_hull_meV_per_atom": 0, "magnetic_order": "none"}, "notes_on_the_results": {"notes": ["The limits are from vacancies of Sr, Zn and As; the vacancy of a whole As₂ group; interstitial Sr, Zn and As; the antisites Sr on Zn, Sr on As, Zn on Sr, Zn on As, As on Sr and As on Zn. Net charges are in brackets, with any spin. The elements' usual charges are no guide here, so each is taken with its electrons paired at growing charges of both signs, up to one that is too great for it, and beyond 4 only as far as its ions' full charges lead. One that involves only Sr keeps its usual charge, though. Unpaired electrons are tried where one of those states has a level for them. A listed state needn't be the defect's stable one anywhere in the gap, and at a high charge may include carriers that the host traps beside it. A defect that rebuilds its bonds in a way that wasn't calculated may cost less, which would make a limit too hopeful. No group was calculated as an interstitial. The supercell has 56 atoms, and its images lie 10.4 Å apart. There, at one mean-value k-point, away from Γ, VASP relaxed 213 defect structures with PBEsol, and then, with r²SCAN, each defect's best at each charge that it held. A relaxation stops, often at its first step in the second functional, once it is predicted to gain under 4 meV more in the first or 8 meV in the second, and that gain is counted. One that runs out of steps may have up to 50 meV left. The size correction (after Kumagai and Oba) uses a static permittivity of 16.5 to 18.8 by axis, from our DFT code's perturbation theory with r²SCAN. That functional gives this crystal a direct gap of only 0.40 eV, so the permittivity is a rough one, from a coarse k-mesh that avoids the points of high symmetry.", "Aligned by the mean electrostatic potential, HSE06's valence-band top lies 0.21 eV below r²SCAN's, and its conduction-band bottom 0.11 eV above r²SCAN's, whose gap is 0.33 eV with the supercell's settings. The chemical potentials are bounded by the crystal's competing phases, calculated in our DFT code with r²SCAN at 0 K. Any lower form of its own formula is ignored.", "p-type limit: −0.65 eV, counted from the valence-band top into the gap, and so inside the band. Only with the Fermi level there would interstitial Zn (2+) cost nothing. This is in the growth that favours p-type doping most, with chemical potentials, counted from the elements at 0 K, of −2.34 eV for Sr, −0.61 eV for Zn and −0.26 eV for As, in equilibrium with solid Sr₃As₄ from the Materials Project and solid SrZn₂As₂ from the Materials Project.", "In that growth, with the Fermi level at the valence-band top, the formation energies, in the order in which the donors would pin it, are 1.31 eV for interstitial Zn (2+), 1.04 eV for the As vacancy (+), 3.34 eV for interstitial As (3+), 4.57 eV for the As₂ vacancy (4+), 3.58 eV for As on Sr (3+), 3.89 eV for the As₂ vacancy (3+, spin 1/2), 4.24 eV for Sr on As (3+), 2.85 eV for interstitial As (2+, spin 1/2), 3.10 eV for Zn on Sr (2+), 1.55 eV for As on Zn (+), 4.67 eV for Zn on As (3+), 1.63 eV for Zn on As (+), 3.42 eV for interstitial Sr (2+), 1.78 eV for As on Sr (+), 1.85 eV for interstitial As (+), 3.76 eV for the As₂ vacancy (2+), 4.54 eV for Sr on As (2+, spin 1/2), 3.71 eV for the As₂ vacancy (+, spin 1/2) and 3.76 eV for Sr on As (+). Where a defect costs more at a greater charge, by these energies it never takes that charge with the Fermi level in the gap. Interstitial Zn (2+) has 4 As at 2.53 to 2.95 Å and 1 Zn at 2.75 Å.", "n-type limit: 0.08 eV, counted from the conduction-band bottom into the gap. With the Fermi level there, the Zn vacancy (2−) costs nothing. By HSE06's edges that is too near the edge to tell whether n-type doping is hindered. This is in the growth that favours n-type doping most, with chemical potentials, counted from the elements at 0 K, of −2.26 eV for Sr, −0.57 eV for Zn and −0.34 eV for As, in equilibrium with solid Sr₂ZnAs₂ (structure by analogy) and solid SrZn₂As₂ from the Materials Project. The limit depends on how stable solid Sr₂ZnAs₂ really is, for which only a predicted structure was used.", "In that growth, with the Fermi level at the conduction-band bottom, the formation energies, in the order in which the acceptors would pin it, are −0.16 eV for the Zn vacancy (2−), 0.41 eV for the Sr vacancy (2−), 3.24 eV for As on Sr (5−), 3.96 eV for As on Sr (6−, spin 1/2), 2.13 eV for As on Sr (3−), 1.61 eV for Sr on Zn (2−), 2.48 eV for As on Zn (3−), 1.80 eV for Zn on Sr (2−), 1.81 eV for As on Zn (2−, spin 1/2), 2.92 eV for Zn on As (3−), 2.11 eV for As on Sr (2−, spin 1/2), 3.54 eV for the As vacancy (3−), 1.28 eV for the As vacancy (−), 1.32 eV for As on Zn (−), 2.69 eV for Zn on As (2−, spin 1/2), 5.01 eV for Sr on As (3−), 1.72 eV for Zn on Sr (−, spin 1/2), 1.93 eV for Zn on As (−), 1.98 eV for interstitial As (−), 2.05 eV for As on Sr (−), 4.86 eV for Sr on As (2−, spin 1/2) and 3.72 eV for Sr on As (−). Where a defect costs more at a greater charge, by these energies it never takes that charge with the Fermi level in the gap. Around the Zn vacancy (2−), its 4 nearest As (at first 2.53 to 2.65 Å away) move about 0.1 Å outwards.", "The Zn vacancy (2+), the Zn vacancy (+), the As vacancy (3+), the As vacancy (2+), the As₂ vacancy (6+), the As₂ vacancy (5+), interstitial Zn (4+), interstitial Zn (3+), Sr on Zn (2+), Sr on Zn (+), Sr on As (5+), Sr on As (4+), Zn on Sr (4+), Zn on Sr (+), Zn on Sr (3+), Zn on As (5+), Zn on As (2+), Zn on As (4+), As on Sr (2+), As on Zn (3+) and As on Zn (2+) are left out, since each doesn't hold that charge here, and takes electrons from the valence band or from distant atoms. The Zn vacancy (4−), the Zn vacancy (3−), the As vacancy (2−), the As₂ vacancy (2−), the As₂ vacancy (−), interstitial Zn (2−), interstitial Zn (−), interstitial As (3−), interstitial As (2−), Sr on Zn (4−), Sr on Zn (3−), Zn on Sr (4−), Zn on Sr (3−), As on Zn (5−) and As on Zn (4−) are left out, since each doesn't hold that charge here, and gives electrons to the conduction band or to distant atoms. Whether a defect holds a charge was tested only in PBEsol or r²SCAN, so a state that is left out might be held with the Fermi level between r²SCAN's band edge and HSE06's. Both limits lie beyond r²SCAN's own band edges, so such a state could pin the Fermi level sooner. A hole or an electron in a wide orbital that is made of a band's own states is taken to move with that band's edge from r²SCAN to HSE06. The formation energies above include that change, which is 0.42 eV for interstitial As (3+), 0.21 eV for interstitial As (2+, spin 1/2), 0.11 eV for Sr on As (2+, spin 1/2), 0.42 eV for Zn on Sr (2+), 0.85 eV for Zn on As (3+), 0.42 eV for As on Sr (3+), 0.22 eV for the As vacancy (3−), 0.22 eV for As on Zn (3−) and 0.11 eV for As on Zn (2−, spin 1/2).", "The remaining notes are on the crystal's structure and ground state.", "In r²SCAN, a gap as narrow as this crystal's is often half the real one, or less."]}, "run_times": {"this_property": ["Our DFT code, r²SCAN single point (14 atoms, 36 k-points): 15 s on 4 vCPUs (AMD EPYC).", "Our DFT code, HSE06 single point with band energies (14 atoms, 54 k-points, bands at 6 k-points): 5.1 min on 16 vCPUs (AMD EPYC).", "Our DFT code, r²SCAN single point with band energies (14 atoms, 81 k-points, bands at 4 k-points): 19 s on 4 vCPUs (AMD EPYC).", "Our DFT code, r²SCAN DFPT permittivity and Born charges with their ground state (14 atoms, 30 k-points): 3.9 min on 16 vCPUs (AMD EPYC).", "Our DFT code, r²SCAN DFPT Γ-point phonons with their ground state (14 atoms, 30 k-points): 14 min on 16 vCPUs (AMD EPYC).", "pydefect, finite-size charge corrections, 256 runs: 2 to 5 s each on 4 vCPUs, summing to 9.1 min.", "Its runs, timed or not, include those on the perfect crystal, and any on an element, but not those behind its hull of competing phases."]}}